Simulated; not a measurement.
{"formula": "PbSbO2Cl", "space_group": "Cmcm", "property": "Seebeck coefficient against doping and temperature", "of": {"carriers": "electrons"}, "method": {"name": "Boltzmann equation at a constant relaxation time, on r²SCAN's bands with spin–orbit coupling", "program": "The DFT code and BoltzTraP2 26.3.1", "known_error": "In our only tests with gaps over 1 eV in r²SCAN, on three oxides and TiCoSb, whose gaps reach 2.2 eV, it fell short of all 14 measured coefficients, typically by a third."}, "notes": ["BoltzTraP2 interpolated the bands from 187 k-points that symmetry leaves distinct, and misses further points near the edges by about 1 meV.", "Each mass is that of one parabolic band with as many electrons and the same conductivity or Seebeck coefficient.", "The values without an axis are for grains of all orientations side by side.", "While one sign of carrier conducts, the coefficient depends on how the relaxation time changes with energy, and not on its length. The second set of values has scattering in proportion to the density of states, which in doped crystals missed measurements by more, nearly always falling short, and sometimes had the wrong sign.", "Doping only moves the Fermi level in the static crystal's bands, which is crude at 10²¹ per cm³. Phonon drag and polarons are left out, and whether the crystal can be so doped or so heated isn't calculated.", "The remaining notes are on the crystal's structure and ground state.", "The gap in r²SCAN is typically 20 to 30% too narrow, by our tests.", "With spin–orbit coupling a gap in r²SCAN is usually too narrow, so it needn't be nearer the real one than the gap without."], "caution": "Some of these results are doubtful; see the notes after them.", "values": {"net_doping_per_cm3": [1e+18, 1e+19, 1e+20, 1e+21], "seebeck_coefficient_microvolt_per_K": {"300 K": [-365, -178, -53, null], "600 K": [-456, -262, -101, null], "900 K": [-513, -317, -143, null]}, "seebeck_coefficient_with_scattering_by_density_of_states_microvolt_per_K": {"300 K": [-314, -135, -28, null], "600 K": [-403, -211, -58, null], "900 K": [-454, -259, -86, null]}, "seebeck_coefficient_by_axis_microvolt_per_K": {"a": {"300 K": [-366, -180, -54, null], "600 K": [-459, -265, -104, null], "900 K": [-517, -322, -148, null]}, "b": {"300 K": [-362, -176, -49, null], "600 K": [-450, -256, -92, null], "900 K": [-502, -306, -129, null]}, "c": {"300 K": [-365, -179, -54, null], "600 K": [-458, -264, -103, null], "900 K": [-516, -320, -146, null]}}, "conductivity_over_relaxation_time_1e18_per_ohm_m_s": {"300 K": [0.075, 0.74, 6.7, null], "600 K": [0.071, 0.71, 6.5, null], "900 K": [0.067, 0.67, 6.2, null]}, "conductivity_over_relaxation_time_by_axis_1e18_per_ohm_m_s": {"a": {"300 K": [0.08, 0.79, 7.3, null], "600 K": [0.077, 0.76, 7.1, null], "900 K": [0.073, 0.73, 6.9, null]}, "b": {"300 K": [0.058, 0.57, 4.8, null], "600 K": [0.053, 0.52, 4.5, null], "900 K": [0.048, 0.47, 4.2, null]}, "c": {"300 K": [0.089, 0.88, 8.0, null], "600 K": [0.085, 0.84, 7.8, null], "900 K": [0.081, 0.8, 7.5, null]}}, "fermi_level_above_the_conduction_band_bottom_eV": {"300 K": [-0.04, 0.03, 0.2, null], "600 K": [-0.14, -0.02, 0.18, null], "900 K": [-0.27, -0.08, 0.16, null]}, "conductivity_mass_in_electron_masses": {"300 K": [0.37, 0.38, 0.42, null], "600 K": [0.39, 0.4, 0.43, null], "900 K": [0.42, 0.42, 0.46, null]}, "seebeck_mass_in_electron_masses": {"300 K": [0.37, 0.37, 0.39, null], "600 K": [0.37, 0.38, 0.39, null], "900 K": [0.39, 0.39, 0.41, null]}, "highest_power_factor_over_relaxation_time_1e10_W_per_m_K2_s": {"300 K": 2.5, "600 K": 6.9, "900 K": 16}, "doping_at_that_power_factor_per_cm3": {"300 K": 2e+19, "600 K": 6e+19, "900 K": 6e+20}, "seebeck_coefficient_at_that_power_factor_microvolt_per_K": {"300 K": -131, "600 K": -134, "900 K": -76}, "with_a_coefficient_of_at_least_100_microvolt_per_K": {"highest_power_factor_over_relaxation_time_1e10_W_per_m_K2_s": {"900 K": 13}, "doping_at_that_power_factor_per_cm3": {"900 K": 1e+20}, "seebeck_coefficient_at_that_power_factor_microvolt_per_K": {"900 K": -121}}, "gap_of_these_bands_eV": 2.2}, "structure": {"cell": {"a": 5.632, "b": 12.356, "c": 5.457}, "sites": [["Pb", "4c", 0, 0.1178, 0.25], ["Sb", "4c", 0, 0.4215, 0.25], ["O", "8e", 0.2741, 0, 0], ["Cl", "4c", 0, 0.7569, 0.25]], "relaxed_in": "r²SCAN", "starting_structure": "a measured one from the Crystallography Open Database"}, "ground_state": {"method": "r²SCAN", "program": "dft", "energy_above_hull_meV_per_atom": 0, "magnetic_order": "none"}, "notes_on_the_results": {"notes": ["The bands have a gap of 2.20 eV, against a gap of 2.36 eV without spin–orbit coupling.", "Within 0.3 eV of their bottom, the conduction bands have minima at Γ (one valley).", "A null Seebeck coefficient at one doping is where the Fermi level would lie over 0.5 eV beyond the gap, which wasn't calculated.", "The highest power factor is sought among the dopings of 10¹⁷ to 10²¹ per cm³ that give the coefficient the carriers' own sign, and leave the Fermi level within 0.5 eV of the gap. At 900 K it is still rising at one of those limits. At 900 K its coefficient is under 100 μV/K in size, so the carriers' own conduction of heat would leave a poor thermoelectric."]}, "run_times": {"this_property": ["r²SCAN+SOC single point with band energies, 3 runs (10 atoms, 48 k-points): from 11 s (bands at 42 k-points) to 20 s (bands at 134 k-points) on 16 vCPUs (AMD EPYC), summing to 43 s.", "BoltzTraP2, band interpolation and Boltzmann transport (10 atoms, 6 bands, 187 irreducible k-points): 4 s on 4 vCPUs (AMD EPYC).", "BoltzTraP2, band interpolation and search for valleys (10 atoms, 6 bands, 187 irreducible k-points): 3 s on 4 vCPUs (AMD EPYC).", "Together these used 12 vCPU-minutes."]}}